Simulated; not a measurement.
{"formula": "K3PtH5", "space_group": "P4/mbm", "property": "infrared spectrum", "method": {"name": "r²SCAN, from the harmonic vibrations at Γ and the Born charges", "program": "dft", "known_error": "In our tests of r²SCAN on 200 measured infrared and Raman lines of 41 crystals, half of the frequencies were within 1.6% and nine in ten within 7%, soft ones worst, but no intensity was compared with a measurement."}, "notes": ["By symmetry, the optical modes are 3A1g + 2B1g + 3B2g + 4Eg, seen in Raman spectra alone; 5A2u + 10Eu, seen in infrared spectra alone; and 3A1u + 2A2g + 4B1u + B2u, seen in neither.", "Only a few kinds of bond are examined in naming a mode's motion, so it may also stretch others.", "The lines are at their harmonic, transverse frequencies. Stability away from Γ wasn't calculated. Intensities are areas, averaged over directions and for a mole of the formula as it's written. A relative one has the largest as 100, and is null where symmetry forbids the line. Brackets give the direction of the field that is absorbed. Only the main shares of the kinetic energy are given.", "The values leave out spin–orbit coupling.", "The remaining notes are on the crystal's structure and ground state.", "The gap in r²SCAN is typically 20 to 30% too narrow, by our tests."], "caution": "Some of these results are doubtful; see the notes after them.", "structure": {"cell": {"a": 7.356, "c": 5.719}, "sites": [["K", "2a", 0, 0, 0], ["K", "4h", 0.1833, 0.6833, 0.5], ["Pt", "2d", 0, 0.5, 0], ["H", "2b", 0, 0, 0.5], ["H", "8k", 0.3869, 0.8869, 0.2011]], "relaxed_in": "r²SCAN", "starting_structure": "a calculated one from the Materials Project"}, "values": {"infrared_active_lines": 15, "strongest_line_cm-1": 1707, "its_intensity_km_per_mol": 2267, "total_intensity_km_per_mol": 7917, "highest_polar_longitudinal_frequency_cm-1": 1779, "lines": [{"frequency_cm-1": 51, "symmetry": "B1u", "relative_intensity": null, "raman_active": false, "kinetic_energy": "Pt 83%, K 15%", "motion": "shifts PtH₄ groups"}, {"frequency_cm-1": 57, "symmetry": "Eu (⊥ c)", "relative_intensity": 0, "raman_active": false, "kinetic_energy": "Pt 84%", "motion": "shifts PtH₄ groups"}, {"frequency_cm-1": 62, "symmetry": "Eu (⊥ c)", "relative_intensity": 3, "raman_active": false, "kinetic_energy": "K 78%, Pt 22%"}, {"frequency_cm-1": 71, "symmetry": "Eu (⊥ c)", "relative_intensity": 0, "raman_active": false, "kinetic_energy": "K 92%"}, {"frequency_cm-1": 87, "symmetry": "Eg", "relative_intensity": null, "raman_active": true, "kinetic_energy": "K 95%"}, {"frequency_cm-1": 96, "symmetry": "A2u (∥ c)", "relative_intensity": 3, "raman_active": false, "kinetic_energy": "K 67%, Pt 33%"}, {"frequency_cm-1": 107, "symmetry": "Eu (⊥ c)", "relative_intensity": 2, "raman_active": false, "kinetic_energy": "K 80%, Pt 20%"}, {"frequency_cm-1": 107, "symmetry": "B1u", "relative_intensity": null, "raman_active": false, "kinetic_energy": "K 85%, Pt 15%"}, {"frequency_cm-1": 107, "symmetry": "B1g", "relative_intensity": null, "raman_active": true, "kinetic_energy": "K 99%"}, {"frequency_cm-1": 107, "symmetry": "A1u", "relative_intensity": null, "raman_active": false, "kinetic_energy": "K 100%"}, {"frequency_cm-1": 117, "symmetry": "A1g", "relative_intensity": null, "raman_active": true, "kinetic_energy": "K 100%"}, {"frequency_cm-1": 137, "symmetry": "A2u (∥ c)", "relative_intensity": 1, "raman_active": false, "kinetic_energy": "K 96%"}, {"frequency_cm-1": 140, "symmetry": "Eu (⊥ c)", "relative_intensity": 2, "raman_active": false, "kinetic_energy": "K 97%"}, {"frequency_cm-1": 153, "symmetry": "A2g", "relative_intensity": null, "raman_active": false, "kinetic_energy": "K 100%"}, {"frequency_cm-1": 160, "symmetry": "B2g", "relative_intensity": null, "raman_active": true, "kinetic_energy": "K 100%"}, {"frequency_cm-1": 292, "symmetry": "Eg", "relative_intensity": null, "raman_active": true, "kinetic_energy": "H 100%", "motion": "turns PtH₄ groups"}, {"frequency_cm-1": 306, "symmetry": "Eg", "relative_intensity": null, "raman_active": true, "kinetic_energy": "H 95%", "motion": "turns PtH₄ groups"}, {"frequency_cm-1": 326, "symmetry": "B1g", "relative_intensity": null, "raman_active": true, "kinetic_energy": "H 99%", "motion": "turns PtH₄ groups"}, {"frequency_cm-1": 350, "symmetry": "A2g", "relative_intensity": null, "raman_active": false, "kinetic_energy": "H 100%", "motion": "turns PtH₄ groups"}, {"frequency_cm-1": 515, "symmetry": "A2u (∥ c)", "relative_intensity": 55, "raman_active": false, "kinetic_energy": "H 99%"}, {"frequency_cm-1": 521, "symmetry": "A1u", "relative_intensity": null, "raman_active": false, "kinetic_energy": "H 100%"}, {"frequency_cm-1": 694, "symmetry": "Eu (⊥ c)", "relative_intensity": 82, "raman_active": false, "kinetic_energy": "H 99%"}, {"frequency_cm-1": 745, "symmetry": "Eu (⊥ c)", "relative_intensity": 6, "raman_active": false, "kinetic_energy": "H 100%"}, {"frequency_cm-1": 787, "symmetry": "B2u", "relative_intensity": null, "raman_active": false, "kinetic_energy": "H 100%", "motion": "bends PtH₄ groups"}, {"frequency_cm-1": 788, "symmetry": "A1u", "relative_intensity": null, "raman_active": false, "kinetic_energy": "H 100%", "motion": "bends PtH₄ groups"}, {"frequency_cm-1": 788, "symmetry": "B2g", "relative_intensity": null, "raman_active": true, "kinetic_energy": "H 100%", "motion": "bends PtH₄ groups"}, {"frequency_cm-1": 788, "symmetry": "A1g", "relative_intensity": null, "raman_active": true, "kinetic_energy": "H 100%", "motion": "bends PtH₄ groups"}, {"frequency_cm-1": 813, "symmetry": "Eu (⊥ c)", "relative_intensity": 2, "raman_active": false, "kinetic_energy": "H 99%", "motion": "bends PtH₄ groups"}, {"frequency_cm-1": 819, "symmetry": "B1u", "relative_intensity": null, "raman_active": false, "kinetic_energy": "H 99%", "motion": "bends PtH₄ groups"}, {"frequency_cm-1": 819, "symmetry": "A2u (∥ c)", "relative_intensity": 0, "raman_active": false, "kinetic_energy": "H 99%", "motion": "bends PtH₄ groups"}, {"frequency_cm-1": 821, "symmetry": "Eu (⊥ c)", "relative_intensity": 0, "raman_active": false, "kinetic_energy": "H 99%", "motion": "bends PtH₄ groups"}, {"frequency_cm-1": 1707, "symmetry": "A2u (∥ c)", "relative_intensity": 100, "raman_active": false, "kinetic_energy": "H 99%", "motion": "stretches Pt–H antisymmetrically"}, {"frequency_cm-1": 1709, "symmetry": "B1u", "relative_intensity": null, "raman_active": false, "kinetic_energy": "H 99%", "motion": "stretches Pt–H antisymmetrically"}, {"frequency_cm-1": 1733, "symmetry": "Eu (⊥ c)", "relative_intensity": 93, "raman_active": false, "kinetic_energy": "H 99%", "motion": "stretches Pt–H antisymmetrically"}, {"frequency_cm-1": 2114, "symmetry": "Eg", "relative_intensity": null, "raman_active": true, "kinetic_energy": "H 100%", "motion": "stretches Pt–H antisymmetrically"}, {"frequency_cm-1": 2119, "symmetry": "A1g", "relative_intensity": null, "raman_active": true, "kinetic_energy": "H 100%", "motion": "stretches Pt–H symmetrically"}, {"frequency_cm-1": 2121, "symmetry": "B2g", "relative_intensity": null, "raman_active": true, "kinetic_energy": "H 100%", "motion": "stretches Pt–H symmetrically"}]}, "ground_state": {"method": "r²SCAN", "program": "dft", "energy_above_hull_meV_per_atom": 4, "magnetic_order": "none"}, "notes_on_the_results": {"notes": ["The second strongest line, at 1733 cm⁻¹, is 93% as strong as the strongest, so a small error could make them change places.", "The Born charges, as means over directions and each element's atoms, are 1.08 for K, −0.72 for Pt and −0.50 for H. A line's dipole needn't follow from the mean Born charges, since their principal values run from −1.77 to −0.14 for Pt and from −1.10 to 0.07 for H."]}, "run_times": {"this_property": ["r²SCAN DFPT Γ-point phonons, permittivity and Born charges with their ground state (18 atoms, 36 k-points, further k-points of its own for the field's response): 32 s on 16 vCPUs (Intel Xeon)."]}}